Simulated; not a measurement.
{"reaction": "NbMe5 + NH3 → NbMe4(NH2) + CH4", "what": "Exchange of Me in pentamethylniobium with NH3, in the gas", "ligands": {"Me": "methyl", "NH2": "amido"}, "about": "Each species is calculated as one uncharged molecule in vacuum, in its lowest form found, whatever its form in a real solid, liquid or vapour. Molecules are chosen to fill series, and some have never been made.", "series": ["Exchange of X in NbX5 with NH3, in the gas"], "method": {"program": "The DFT code, in Gaussian basis sets, with all electrons and scalar relativity (X2C).", "structures": "Shapes, conformers and spins were searched with the learned potential OrbMol-v2. The lowest few of each spin were then relaxed in PBE0-D3(BJ), which also gave the harmonic vibrations. That used x2c-TZVPPall on C and H, and the energies' basis on other atoms.", "energies": "Single points on those structures, each with a search for lower electronic states, in x2c-TZVPPall (quadruple zeta from K on) with added diffuse functions, and with no counterpoise correction. Open shells are unrestricted, and so is a singlet where that lowers it. Each species has the spin that is lowest in ωB97M-V, which is the main method. ωB97M(2) is a double hybrid.", "CCSD(T)": "On restricted Hartree–Fock orbitals, in x2c-TZVPPall, plus MP2's change on going to x2c-QZVPPall with added diffuse functions. Hf to Hg instead have cc-pwCVTZ-PP and cc-pwCVQZ-PP, with core potentials. The valence is correlated, with any shells just under it, and the rest is frozen. It isn't extrapolated to a complete basis.", "thermal_terms": "An ideal gas at 1 bar, of rigid rotors with PBE0-D3(BJ)'s unscaled harmonic vibrations. The entropy of modes under about 100 cm⁻¹ is damped by Grimme's formula. Only one conformer counts, so entropies and free energies of floppy molecules are rough. All the methods share these terms, and the spin–orbit shift.", "charges_and_bond_orders": "Intrinsic charges and spin populations come from the DFT code's own form of intrinsic atomic orbitals, and bond orders are Wiberg–Mayer indices in similar orbitals.", "spin_orbit_coupling": "Its shift is that of self-consistent two-component PBE0, in a triple-zeta basis with spin–orbit core potentials on heavy atoms. A light degenerate radical has its first-order lowering instead, and a free F, Cl or Br atom has its hydride's shift plus that lowering (an atom's from the DFT code's built-in PBE atom)."}, "check_against_measurements": "This reaction counts as unchecked, as the check had too few cases like it. On 30 measured exchange enthalpies (nearly all the mean, per ligand, of replacing all of a centre's halides, methyls or hydrides with HF or water), ωB97M-V is off by a mean of 5 kJ/mol (11%), and passes the marks that were set beforehand.", "check_of_the_search": "Of 139 random reactions that were searched again, with 2.5 times the effort and other random starts, 0 of 263 species and 2 of 32 saddles came out over 4 kJ/mol lower. The largest fall in a barrier was 41 kJ/mol (13%). The reaction enthalpies moved by a mean of 0.1 kJ/mol (0.04%). That leaves out 1 whose repeat hadn't ended.", "products_less_reactants": {"enthalpy_at_298_K_kJ_per_mol": {"ωB97M-V": -104.5, "PBE0-D3(BJ)": -99.0, "r²SCAN-D4": -101.3, "ωB97M(2)": -106.5, "CCSD(T)": -104.6}, "agreement": "The 5 values agree on its sign. They span 7 kJ/mol, or 7% of ωB97M-V's.", "its_parts_kJ_per_mol": {"ωB97M-V electronic energy": -105.1, "spin–orbit shift": 0.0, "PBE0-D3(BJ) zero-point energy": 1.3, "heating to 298 K": -0.8}, "PBE0-D3(BJ)_entropy_at_298_K_J_per_mol_K": -12, "ωB97M-V_Gibbs_energy_at_1_bar_kJ_per_mol": {"298 K": -101, "500 K": -100, "700 K": -98}, "D3(BJ)_dispersion's_part_of_PBE0's_value_kJ_per_mol": 1.5}, "barrier": {"path": "One step, in the reactant's spin, in which one molecule of the co-reactant binds to the centre, and passes a hydrogen to the leaving ligand's donor atom. No other mechanism was searched, and one may be faster. Any complex of the two reactants isn't calculated here. Where a Lewis acid meets a base such as NH3 or H2O, the barrier from their complex can be higher by 100 kJ/mol or more.", "search": "It's the lowest found in 16 tries with the learned potential OrbMol-v2, refined in PBE0-D3(BJ). Only the potential's own saddle, which lies close by, was followed downhill to both sides.", "check_against_measurements": "This kind of step is unchecked, as the check had no such case. A check on 9 measured activation energies (of β-hydride elimination from alkyls of B, Al and Ga, and of the decay of SiH4, Si2H6 and GeH4) missed its marks, as only 5 gave a saddle in PBE0. With ωB97M-V added for such saddles, 9 of the same cases give one, and ωB97M-V is off by a mean of 10 kJ/mol (6.3%), and most on Si2H6, whose saddle lies under its products. Its changes between like molecules are 83% off, and too few are clear for a verdict.", "from_the_separate_reactants_to_the_saddle_without_tunnelling": {"enthalpy_at_298_K_kJ_per_mol": {"ωB97M-V": 44.0, "PBE0-D3(BJ)": 37.7, "r²SCAN-D4": 33.6, "ωB97M(2)": 41.2, "CCSD(T)": 42.0}, "agreement": "The 5 values agree on its sign. They span 10 kJ/mol, or 24% of ωB97M-V's.", "its_parts_kJ_per_mol": {"ωB97M-V electronic energy": 49.1, "spin–orbit shift": 0.1, "PBE0-D3(BJ) zero-point energy": 2.2, "heating to 298 K": -7.4}, "PBE0-D3(BJ)_entropy_at_298_K_J_per_mol_K": -169, "ωB97M-V_Gibbs_energy_at_1_bar_kJ_per_mol": {"298 K": 94, "500 K": 127, "700 K": 158}, "D3(BJ)_dispersion's_part_of_PBE0's_value_kJ_per_mol": -13.8}, "saddle_in_PBE0-D3(BJ)": {"imaginary_wavenumber_cm⁻¹": 1334, "breaking": [{"bond": "N–H", "length_Å": 1.315, "order": 0.41}, {"bond": "Nb–C", "length_Å": 2.471, "order": 0.4}], "forming": [{"bond": "C–H", "length_Å": 1.377, "order": 0.42}, {"bond": "Nb–N", "length_Å": 2.173, "order": 0.61}], "moving_hydrogen's_intrinsic_charge_e": 0.25, "centre's_intrinsic_charge_e": 1.5, "atoms_Å": "Nb 0.000 0.000 0.000; C -0.861 0.497 1.921; H -0.159 1.081 2.524; H -1.213 -0.343 2.524; H -1.719 1.139 1.685; C -1.922 -0.376 -0.921; H -1.867 -0.519 -2.001; H -2.554 0.496 -0.716; H -2.399 -1.256 -0.480; C 0.047 1.960 -0.915; H 0.225 1.921 -1.991; H -0.918 2.443 -0.733; H 0.824 2.581 -0.454; C 0.327 -1.959 -0.948; H 1.307 -2.396 -0.744; H -0.437 -2.666 -0.615; H 0.220 -1.829 -2.029; C 1.437 -1.173 1.631; H 0.552 -1.797 1.774; H 2.267 -1.870 1.467; H 1.615 -0.611 2.548; N 2.085 0.142 -0.594; H 1.917 -0.422 0.582; H 2.544 -0.559 -1.154; H 2.464 1.057 -0.782"}}, "rates": {"method": "Transition-state theory for this one path, with no tunnelling or recrossing, for a free precursor molecule in 100 Pa of the co-reactant. It's capped where the step or its reverse would outrun the collisions of hard spheres 5 Å across. Where the two bind by over about 90 kJ/mol, most of the precursor can be held as their complex, and reacts more slowly than this. It's the forward rate alone, in the high-pressure limit, so a small molecule at a reactor's pressure can be far slower, and a surface far faster. The rates aren't checked against measurements, and an error of 10 kJ/mol changes one 8-fold at 300 °C. The methods share their entropies, whose error can be tenfold too, and isn't in the spread.", "200 °C": {"log10_of_the_rate_per_s": {"ωB97M-V": -3.5, "PBE0-D3(BJ)": -2.8, "r²SCAN-D4": -2.4, "ωB97M(2)": -3.2, "CCSD(T)": -3.3}, "spread_across_methods_in_powers_of_ten": 1.1, "in_ωB97M-V": {"set_by": "the saddle", "ΔH_kJ_per_mol": 44, "log10_of_the_prefactor_of_exp(−ΔH/RT)_per_s": 1.3}}, "300 °C": {"log10_of_the_rate_per_s": {"ωB97M-V": -2.5, "PBE0-D3(BJ)": -2.0, "r²SCAN-D4": -1.6, "ωB97M(2)": -2.3, "CCSD(T)": -2.4}, "spread_across_methods_in_powers_of_ten": 0.9, "in_ωB97M-V": {"set_by": "the saddle", "ΔH_kJ_per_mol": 45, "log10_of_the_prefactor_of_exp(−ΔH/RT)_per_s": 1.5}}, "400 °C": {"log10_of_the_rate_per_s": {"ωB97M-V": -1.8, "PBE0-D3(BJ)": -1.3, "r²SCAN-D4": -1.0, "ωB97M(2)": -1.6, "CCSD(T)": -1.7}, "spread_across_methods_in_powers_of_ten": 0.8, "in_ωB97M-V": {"set_by": "the saddle", "ΔH_kJ_per_mol": 46, "log10_of_the_prefactor_of_exp(−ΔH/RT)_per_s": 1.7}}}, "species": [{"species": "NbMe5", "name": "pentamethylniobium", "formula": "C5H15Nb", "spin": "singlet", "starts_relaxed": {"by the learned potential": 16, "by DFT, until clearly higher": 1}, "in_PBE0-D3(BJ)": {"bonds_to_the_centre": [{"ligand": "Me", "count": 4, "distances_Å": {"Nb–C": 2.163}, "bond_order": 0.9, "relaxed_force_constant_N_per_m": 179, "ligand's_intrinsic_charge_e": -0.28}, {"ligand": "Me", "count": 1, "distances_Å": {"Nb–C": 2.141}, "bond_order": 0.91, "relaxed_force_constant_N_per_m": 210, "ligand's_intrinsic_charge_e": -0.34}], "angles_degrees": {"C–Nb–C": [81, 113, 114, 133]}, "centre's_charge_e": {"intrinsic": 1.47, "Bader": 2.15}, "dipole_moment_D": 1.15, "highest_filled_level_eV": -7.17, "orbital_gap_eV": 5.36, "zero_point_energy_kJ_per_mol": 459.0, "entropy_at_298_K_J_per_mol_K": 450, "strongest_harmonic_infrared_bands_[cm⁻¹,km/mol]": [[497, 64], [529, 75], [578, 48], [654, 45], [3098, 80]], "atoms_Å": "Nb 0.000 0.000 0.000; C 0.203 1.334 1.691; H 1.205 1.740 1.840; H -0.104 0.811 2.602; H -0.487 2.169 1.525; C -2.019 -0.625 -0.343; H -2.050 -1.587 -0.868; H -2.559 0.109 -0.952; H -2.558 -0.740 0.605; C 0.541 1.809 -1.055; H 0.325 1.642 -2.117; H -0.087 2.634 -0.703; H 1.588 2.100 -0.958; C 1.414 -0.840 -1.405; H 2.459 -0.597 -1.208; H 1.300 -1.930 -1.376; H 1.157 -0.496 -2.412; C 1.075 -1.313 1.342; H 0.482 -1.392 2.261; H 1.141 -2.308 0.891; H 2.080 -0.982 1.607"}}, {"species": "NH3", "name": "ammonia", "formula": "H3N", "smiles": "N", "spin": "singlet"}, {"species": "NbMe4(NH2)", "name": "amidotetramethylniobium", "formula": "C4H14NNb", "spin": "singlet", "starts_relaxed": {"by the learned potential": 24, "by DFT, until clearly higher": 3}, "in_PBE0-D3(BJ)": {"bonds_to_the_centre": [{"ligand": "Me", "count": 2, "distances_Å": {"Nb–C": 2.158}, "bond_order": 0.92, "relaxed_force_constant_N_per_m": 182, "ligand's_intrinsic_charge_e": -0.27}, {"ligand": "Me", "count": 2, "distances_Å": {"Nb–C": 2.189}, "bond_order": 0.81, "relaxed_force_constant_N_per_m": 174, "ligand's_intrinsic_charge_e": -0.35}, {"ligand": "NH2", "count": 1, "distances_Å": {"Nb–N": 1.965}, "bond_order": 1.04, "relaxed_force_constant_N_per_m": 345, "ligand's_intrinsic_charge_e": -0.3}], "angles_degrees": {"C–Nb–C": [81, 130, 136], "C–Nb–N": [112, 115]}, "centre's_charge_e": {"intrinsic": 1.53, "Bader": 2.25}, "dipole_moment_D": 2.26, "highest_filled_level_eV": -6.59, "orbital_gap_eV": 4.78, "zero_point_energy_kJ_per_mol": 433.4, "entropy_at_298_K_J_per_mol_K": 444, "strongest_harmonic_infrared_bands_[cm⁻¹,km/mol]": [[384, 117], [500, 88], [592, 64], [736, 82], [3556, 58]], "atoms_Å": "Nb 0.000 0.000 0.000; C -0.009 -0.106 2.155; H -0.171 -1.144 2.460; H -0.835 0.508 2.528; H 0.918 0.250 2.607; C -0.021 2.143 0.447; H 0.905 2.494 0.908; H -0.850 2.374 1.124; H -0.178 2.708 -0.477; C 1.546 0.642 -1.361; H 2.469 0.933 -0.857; H 1.180 1.496 -1.939; H 1.769 -0.182 -2.046; C 1.401 -1.661 0.266; H 1.656 -2.092 -0.707; H 2.328 -1.366 0.763; H 0.927 -2.446 0.864; N -1.668 -0.582 -0.861; H -1.831 -0.606 -1.859; H -2.494 -0.904 -0.375"}}, {"species": "CH4", "name": "methane", "formula": "CH4", "smiles": "C", "spin": "singlet"}], "run_times": ["search over shapes, conformers and spins, with the learned potential OrbMol-v2, 4 runs (4 to 21 atoms): 11 to 107 s each on 4 vCPUs (AMD EPYC).", "PBE0-D3(BJ) relaxations and vibrations, in the DFT code, 2 runs (20 to 21 atoms): 243 to 303 s each on 8 vCPUs (AMD EPYC).", "single points in four functionals, with PBE0's charges and bond orders, in the DFT code, 3 runs (20 to 25 atoms): 150 to 266 s each on 8 vCPUs (AMD EPYC).", "PBE0-D3(BJ) relaxations and vibrations, in the DFT code, 2 runs (4 to 5 atoms): 7 s each on 4 vCPUs (AMD EPYC).", "single points in four functionals, with PBE0's charges and bond orders, in the DFT code, 2 runs (4 to 5 atoms): 14 to 15 s each on 4 vCPUs (AMD EPYC).", "PBE0 single points without and with spin–orbit coupling, in the DFT code, 3 runs (20 to 25 atoms): 11 to 21 s each on 8 vCPUs (AMD EPYC).", "CCSD(T) in a triple-zeta basis, and MP2 in a quadruple-zeta one, in the DFT code, 2 runs (20 to 21 atoms): 451 to 461 s each on 16 vCPUs (AMD EPYC).", "PBE0 single points without and with spin–orbit coupling, in the DFT code, 2 runs (4 to 5 atoms): 3 s each on 4 vCPUs (AMD EPYC).", "CCSD(T) in a triple-zeta basis, and MP2 in a quadruple-zeta one, in the DFT code, 2 runs (4 to 5 atoms): 3 to 5 s each on 4 vCPUs (AMD EPYC).", "search for the saddle point, with the learned potential OrbMol-v2 (25 atoms): 749 s on 4 vCPUs (AMD EPYC).", "PBE0-D3(BJ) saddle search and vibrations, in the DFT code (25 atoms): 231 s on 8 vCPUs (AMD EPYC).", "CCSD(T) in a triple-zeta basis, and MP2 in a quadruple-zeta one, in the DFT code (25 atoms): 552 s on 32 vCPUs (AMD EPYC)."]}